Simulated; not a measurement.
{"formula": "Y2HfAs3", "space_group": "P-3m1", "property": "plasma frequency and Fermi velocity", "method": {"name": "r²SCAN", "program": "The DFT code and BoltzTraP2 26.3.1", "known_error": "In our tests on 28 metals, its plasma frequencies missed the measured ones by 13% in the median and were mostly too high, most of all in the magnets Fe and FeSn, at 1.7 and 2.6 times the measured."}, "notes": ["BoltzTraP2 interpolated the bands from 204 irreducible k-points. The sums over the Fermi surface are at 300 K, without spin–orbit coupling. The plasma frequency is Drude's, unscreened. All electrons are taken to have one mean free path λ, which isn't calculated. Correlations that make electrons heavier are left out."], "structure": {"cell": {"a": 3.996, "c": 9.86}, "sites": [["Y", "2d", "1/3", "2/3", 0.3278], ["Hf", "1a", 0, 0, 0], ["As", "1b", 0, 0, 0.5], ["As", "2d", "1/3", "2/3", 0.8482]], "relaxed_in": "r²SCAN", "starting_structure": "a calculated one from the Open Quantum Materials Database"}, "values": {"plasma_frequency_eV": 3.89, "rms_fermi_velocity_1e5_m_per_s": 7.41, "resistivity_times_mean_free_path_1e-16_ohm_m2": 24.5, "lowest_plasma_frequency_eV": 2.89, "highest_plasma_frequency_eV": 4.31, "resistivity_times_mean_free_path_along_best_axis_1e-16_ohm_m2": 20.0, "resistivity_times_mean_free_path_along_worst_axis_1e-16_ohm_m2": 44.7}, "ground_state": {"method": "r²SCAN", "program": "dft", "energy_above_hull_meV_per_atom": 11, "magnetic_order": "none"}, "notes_on_the_results": {"notes": ["The plasma frequency is 4.31 eV in the ab plane and 2.89 along c, with a root mean square of 3.89. On their own k-mesh, these sums have 0.24 states per eV and atom at the Fermi level.", "The resistivity times λ is 20.0 × 10⁻¹⁶ Ω m² in the ab plane and 44.7 along c, with a harmonic mean of 24.5."]}, "run_times": {"this_property": ["r²SCAN single point with band energies, 2 runs (6 atoms, 400 k-points): 16 s (bands at 69 k-points) and 17 s (bands at 204 k-points) on 4 vCPUs (AMD EPYC).", "r²SCAN single point with band energies (6 atoms, 400 k-points, bands at 320 k-points): 10 s on 16 vCPUs (AMD EPYC).", "BoltzTraP2, band interpolation and Boltzmann transport, 2 runs (6 atoms, 6 bands): 4 s (69 irreducible k-points) and 5 s (204 irreducible k-points) on 4 vCPUs (AMD EPYC).", "Together these used 5.5 vCPU-minutes."]}}